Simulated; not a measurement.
{"what": "the F 1s, Ti 2p and N 1s XPS lines at a defect", "defect": "interstitial F", "place": "1.6 Å inside the electrode from interface 1", "stack": "orthorhombic Hf₀.₅Zr₀.₅O₂ between TiN(111) electrodes with 5.6 more O per nm²", "series": ["XPS lines: Interstitial F, in a stack of orthorhombic Hf₀.₅Zr₀.₅O₂ between TiN(111) electrodes with 5.6 more O per nm², by its depth"], "model": "The clean cell has 374 atoms and an area of 160 Å², with sides of 15.2 and 10.5 Å. It repeats the electrode and the oxide with no vacuum, so it's a shorted capacitor with two interfaces, whose outer planes of metal are 18.1 Å apart. The electrode is 7 atomic planes of rock-salt TiN(111), ending in Ti. It's strained by +1.6% and +1.3% in the plane, to fit the oxide, which has r²SCAN's lattice. The oxide has 9 O atoms beyond its formula for each interface. Its interior is polarised across the layers, from interface 2 towards interface 1, and its planes of Hf and Zr alternate. From interface 1 to 2, its planes of 12 cations have 20, 24, 25, 24, 24, 24 and 21 O atoms before, between and after them. The oxide's first layer at interface 1 is polarised the other way, which makes a head-to-head wall about 5 Å in, with an extra O atom. The learned potential PET-MAD annealed its faces from 2200 K, with springs that kept the electrode whole and the layers from mixing. r²SCAN took the lowest of 3 such stacks, tried 14 local disturbances on it (none of the last round lowered it by over 0.06 eV), and relaxed its atoms and period. It is one model, and a real interface has many structures. The Zr atoms at the head-to-head wall can trap electrons, which then count in the charge state of a defect beside them.", "method": "XPS binding energies by ΔSCF in VASP 6.6.1, with plane waves to 420 eV and PAW potentials, in the meta-GGA r²SCAN, the meta-GGA LAK and the GGA PBEsol, each self-consistent. A binding energy is the total energy with one core electron taken from one atom, less the ground state's, with the atoms held. The valence electrons relax about the hole. The hole is spherical and has no spin, and the other core electrons are frozen, so there are no multiplets, spin–orbit splittings, satellites or widths. The structures were relaxed beforehand in our DFT code's r²SCAN. The runs have the one k-point (¼, ¼, 0), 0.2 eV of Gaussian smearing and no spin. The electron goes to the Fermi level, so the cell stays neutral. The hole's periodic images are removed by this study's own model of a Gaussian charge between grounded plates, with the oxide's calculated optical permittivity. The metal's electrons screen the hole, partly on its own atom, whose gain is counted in the bands within about 1 eV of the Fermi level. Holes are made only in the metal and within about 5.5 Å of it, since in so small a cell a further one and its images can pull the oxide's conduction band down to the Fermi level. The defect has the lowest form that a search found near its site, from starts that were built by rule or proposed by learned potentials. It's named as it was built, and its bonds show what it became. Only a few of the added and near atoms have a hole. Most near ones were picked for a bond to an added atom or for the largest change of their potential in our DFT code, so they aren't typical. The Fermi level sets its charge. Its own images are removed by that model too, with the static permittivity and a charge that is fitted to the far atoms' levels. The PAW files are F, Hf_sv_GW, N, O, Ti_sv and Zr_sv. Where mixing didn't settle, a run went on by direct minimisation, and any error from FEXCP is that first try's.", "known_errors": "Against measurements, this study's HSE06 values (r²SCAN's at metals) were off on average by 0.32 eV (28.4%) in 55 shifts of atoms at interfaces or defects (with the right sign in 50 of the 51 of 0.3 eV or more), 0.33 eV (12.1%) in 16 shifts between layers (with the right sign in 16 of the 16 of 0.3 eV or more) and 0.42 eV (42% of a typical shift of 1 eV) in 38 lines counted from another element's or from a metal's Fermi level. Our marks are 25% with nine right signs in ten for each of the first two groups, and 0.5 eV for the third. By those, the first misses. Without GeO₂'s values, whose miss led us to change Ge's PAW file, the first group was 0.29 eV (26.6%) off, and the first misses. 49 more measured values have no calculated one. A measured peak's assignment to a bonding is itself often inferred, and some were measured on another shell, as Ga's and Ge's 3d. As a test of the frozen core, HSE06's shifts between gas molecules were set against all-electron ΔSCF in PySCF: F 1s was, on average over 9 shifts, 0.05 eV (3%) off, mostly too large; Ti 2p was, in one shift, 0.29 eV (7%) too large; N 1s was, on average over 5 shifts, 0.07 eV (2%) off. The oxide's binding energies include this model's interface dipole, and are probably too high: against 18 measurements, such stacks' barriers for electrons in our DFT code's HSE06 were 0.8 eV off on average (25%) with oxidised interfaces and 1.3 eV (42%) with stoichiometric ones, mostly too low. In r²SCAN, in two stacks on Ru, a 4 × 4 mesh of k-points lowered the metal's line by 0.12 to 0.13 eV, which can be most of a metal atom's shift, and six of the oxide's by up to 0.06 eV (6% of a shift of 1 eV). In four stacks, twice the area moved eight of the oxide's lines by −0.07 to +0.12 eV. It raised most those whose hole draws part of an electron into the oxide, as happens where the barrier is low. ", "notes": ["With the defect, the defect has rebonded, and left the site at which it was built; N110 lies 1.8 Å from its own site in the clean stack; the added F375 has taken the site of N110; 7 bonds beyond the defect's own atoms have formed or broken, so the changes include a rearrangement of the stack.", "The oxide's first layer at interface 1 is polarised the other way, which makes a head-to-head wall about 5 Å in, with an extra O atom. The Zr atoms at the head-to-head wall can trap electrons, which then count in the charge state of a defect beside them."], "conventions": "A shift is positive where the binding energy is higher, and counts from a layer's mean line in the clean stack: Ti 2p and N 1s from that of the electrode. A mean line is that of the layer's regular inner atoms, with their mean initial state and the mean screening of up to three of them. In the oxide they are those 3 to 5.5 Å from the metal, which screens them more than it would a thick film, and so unevenly that this zero is uncertain by a few tenths of an eV. A shift's initial-state part is that of the core's Kohn–Sham level in the ground state, and its final-state part is the rest, which comes from how the hole is screened. Each binding energy is calculated as a difference from the same line in a gas, and put on an absolute scale by the measured F 1s at 694.23 eV in HF (as given in Huang, J. Chem. Theory Comput., 20, 7990, 2024), Ti 2p₃/₂ at 465.4 eV in TiCl₄ (as given in Kahk, Faraday Discuss., 236, 364, 2022) and N 1s at 405.56 eV in NH₃ (as given in Huang, J. Chem. Theory Comput., 20, 7990, 2024). A shift uses no measured value. Bader charges are our DFT code's, in r²SCAN, without the hole. Atoms keep their numbers in the clean stack. A depth counts from the plane that divides two layers, which an interface's own atoms can lie on either side of. Added atoms follow the last. A change is an atom's binding energy with the defect, less its own in the clean stack. Places in Å count from the defect's centre, with z across the layers.", "mean_lines_of_the_clean_stack": [{"line": "Ti 2p", "layer": "electrode", "inner_atoms": 40, "of_which_a_hole_counts_in_the_mean": 1, "shift_eV": "the zero", "Ti 2p₃/₂ binding energy from the Fermi level, eV": {"r²SCAN": 455.15, "LAK": 455.02, "PBEsol": 455.59}, "standard_deviation_of_their_initial_state_shifts_in_PBEsol_eV": 0.03}, {"line": "N 1s", "layer": "electrode", "inner_atoms": 20, "of_which_a_hole_counts_in_the_mean": 1, "shift_eV": "the zero", "N 1s binding energy from the Fermi level, eV": {"r²SCAN": 396.98, "LAK": 396.9, "PBEsol": 397.24}, "standard_deviation_of_their_initial_state_shifts_in_PBEsol_eV": 0.02}], "the_same_atoms_in_the_clean_stack": [{"atom": "Ti131", "place": "in the electrode's outer plane at interface 1", "bonds_angstrom": {"N106": 2.054, "N110": 2.061, "N111": 2.073, "O360": 2.122, "O146": 2.305, "O148": 2.351}, "bader_charge": 1.74, "Ti 2p shift, eV": {"r²SCAN": -0.27, "LAK": -0.29, "PBEsol": -0.22}, "parts_of_PBEsol's_shift_eV": {"initial_state": 0.03, "final_state": -0.25}, "Ti 2p₃/₂ binding energy from the Fermi level, eV": {"r²SCAN": 454.89, "LAK": 454.73, "PBEsol": 455.38}}, {"atom": "N110", "place": "1.0 Å into the electrode from the electrode's outer plane at interface 1", "bonds_angstrom": {"Ti131": 2.061, "Ti135": 2.078, "Ti130": 2.094, "Ti88": 2.115, "Ti92": 2.126, "Ti93": 2.156}, "bader_charge": -1.9, "N 1s shift, eV": {"r²SCAN": 0.65, "LAK": 0.66, "PBEsol": 0.61}, "parts_of_PBEsol's_shift_eV": {"initial_state": 0.49, "final_state": 0.12}, "N 1s binding energy from the Fermi level, eV": {"r²SCAN": 397.63, "LAK": 397.56, "PBEsol": 397.85}}], "with_the_defect": [{"place": "1.6 Å into the electrode from the electrode's outer plane at interface 1", "new_bonds_angstrom": {"Ti88–F375": 2.11, "Ti92–F375": 2.14, "Ti93–F375": 2.06, "N110–Hf161": 2.09, "Ti131–F375": 2.41, "Ti135–F375": 2.52}, "broken_bonds_angstrom": {"Ti88–N110": 3.69, "Ti92–N110": 3.56, "Ti93–N110": 3.82, "Ti126–O147": 2.78, "Ti130–O149": 2.98, "O148–Hf161": 3.07}, "atoms_with_a_hole": [{"atom": "F375", "which": "added", "place": "1.6 Å into the electrode from the electrode's outer plane at interface 1", "bonds_angstrom": {"Ti93": 2.064, "Ti88": 2.112, "Ti92": 2.139, "Ti131": 2.411, "Ti135": 2.519}, "bader_charge": -0.87, "F 1s binding energy from the Fermi level, eV": {"r²SCAN": 686.22, "LAK": 686.34, "PBEsol": 686.01}}, {"atom": "Ti131", "which": "bonded to the added F", "place": "in the electrode's outer plane at interface 1", "bonds_angstrom": {"N110": 1.996, "N111": 2.125, "O146": 2.169, "N106": 2.18, "O360": 2.239, "F375": 2.411, "O148": 2.661}, "bader_charge": 1.73, "Ti 2p shift, eV": {"r²SCAN": -0.12, "LAK": -0.17, "PBEsol": -0.04}, "parts_of_PBEsol's_shift_eV": {"initial_state": 0.19, "final_state": -0.23}, "Ti 2p₃/₂ binding energy from the Fermi level, eV": {"r²SCAN": 455.04, "LAK": 454.85, "PBEsol": 455.55}, "change_eV": {"r²SCAN": 0.15, "LAK": 0.12, "PBEsol": 0.17}, "parts_of_PBEsol's_change_eV": {"initial_state": 0.16, "final_state": 0.01}}, {"atom": "N110", "which": "2.3 Å from the defect's centre", "place": "0.7 Å outside the electrode's outer plane at interface 1", "bonds_angstrom": {"Ti130": 1.933, "Ti135": 1.983, "Ti131": 1.996, "Hf161": 2.085}, "bader_charge": -1.59, "N 1s shift, eV": {"r²SCAN": -0.96, "LAK": -1.01, "PBEsol": -0.96}, "parts_of_PBEsol's_shift_eV": {"initial_state": -1.15, "final_state": 0.19}, "N 1s binding energy from the Fermi level, eV": {"r²SCAN": 396.01, "LAK": 395.89, "PBEsol": 396.28}, "change_eV": {"r²SCAN": -1.62, "LAK": -1.67, "PBEsol": -1.57}, "parts_of_PBEsol's_change_eV": {"initial_state": -1.64, "final_state": 0.07}}], "near_atoms_angstrom": {"F375": [0.0, 0.0, 0.0], "Ti93": [0.03, 1.89, -0.83], "Ti88": [-1.65, -1.04, -0.81], "Ti92": [1.69, -1.04, -0.8], "N110": [0.16, -0.27, 2.32], "Ti131": [-1.43, 0.8, 1.77], "Ti135": [1.65, 0.88, 1.69], "N71": [-1.49, 0.82, -1.97], "N75": [1.54, 0.82, -1.96], "N70": [0.02, -1.82, -1.94], "Ti130": [-0.11, -2.11, 1.8], "N111": [-1.5, 2.52, 0.51], "N106": [-2.97, -0.05, 0.48], "N115": [1.56, 2.56, 0.47], "N114": [3.03, -0.03, 0.47], "N113": [1.52, -2.65, 0.53], "Ti50": [0.02, -0.07, -3.15]}, "PBEsol's initial-state changes of the near atoms' lines, with no hole, eV": {"Ti93 2p": 0.03, "Ti88 2p": 0.02, "Ti92 2p": 0.03, "N110 1s": -1.64, "Ti131 2p": 0.16, "Ti135 2p": 0.03, "N71 1s": 0.01, "N75 1s": 0.03, "N70 1s": 0.07, "Ti130 2p": -0.07, "N111 1s": 0.04, "N106 1s": 0.12, "N115 1s": 0.08, "N114 1s": 0.07, "N113 1s": 0.2, "Ti50 2p": 0.11}}], "agreement_of_the_functionals_on_the_changes": {"margin": 0.1, "all methods": {"on_each_atom's_sign": {"agree": 2, "disagree": 0}, "on_each_pair's_order": {"agree": 1, "disagree": 0}}, "LAK against r²SCAN": {"on_each_atom's_sign": {"agree": 2, "disagree": 0}, "on_each_pair's_order": {"agree": 1, "disagree": 0}, "mean_difference": -0.04, "mean_absolute_difference_as_percent_of_the_mean_size": 4.5, "mean_absolute_difference_in_changes_between_atoms_as_percent_of_their_mean_size": 1.1}, "PBEsol against r²SCAN": {"on_each_atom's_sign": {"agree": 2, "disagree": 0}, "on_each_pair's_order": {"agree": 1, "disagree": 0}, "mean_difference": 0.035, "mean_absolute_difference_as_percent_of_the_mean_size": 4.0, "mean_absolute_difference_in_changes_between_atoms_as_percent_of_their_mean_size": 1.7}}, "median minutes for one hole on 32 CPUs, with each functional starting from the last one's orbitals": {"PBEsol": 26.4, "r²SCAN": 24.3, "LAK": 21.6}, "run_times": ["single points of the ground state in VASP, in PBEsol, then r²SCAN, then LAK, 2 runs (374 to 375 atoms): 4,543 to 5,696 s each on 32 vCPUs (AMD EPYC).", "single points with a core hole in VASP, in PBEsol, then r²SCAN, then LAK, 7 runs (374 to 375 atoms): 2,944 to 6,757 s each on 32 vCPUs (AMD EPYC, Intel Xeon)."]}